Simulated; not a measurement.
{"formula": "CaB2N2H10", "space_group": "C2", "property": "spin–orbit splittings at the band edges", "method": {"name": "r²SCAN with spin–orbit coupling", "program": "dft", "known_error": "In our tests on 11 semiconductors with no atom heavier than tellurium, r²SCAN's split-off energies were typically 5% under the measured ones (in Carrier and Wei, arXiv:cond-mat/0403409), while its gaps are usually too narrow, and its spin splittings have had only one test against measurement (Sakano et al., arXiv:1205.3005)."}, "notes": ["The bands, and so the gap, were made self-consistent with spin–orbit coupling, with no atom moved.", "Coordinates of k are in the reciprocal axes of the conventional cell.", "The remaining notes are on the crystal's structure and ground state.", "The gap in r²SCAN+rVV10 is typically 20 to 30% too narrow, by our tests."], "values": {"r²SCAN_gap_without_the_coupling_eV": 4.21, "r²SCAN_gap_with_the_coupling_eV": 4.21, "valence_top_at": "zone-boundary point k = (1, 0, 0)", "conduction_bottom_at": "Γ", "valence_spin_splitting_meV": 0, "valence_spin_splitting_coefficient_α_eV_Å": "under 0.05", "conduction_spin_splitting_meV": 0, "conduction_spin_splitting_coefficient_α_eV_Å": "under 0.05"}, "structure": {"cell": {"a": 9.037, "b": 4.201, "c": 6.316, "beta": 93.45}, "sites": [["Ca", "2a", 0, 0, 0], ["B", "4c", 0.1713, 0.5087, 0.2168], ["N", "4c", 0.1679, 0.098, 0.7147], ["H", "4c", 0.0746, 0.6628, 0.3026], ["H", "4c", 0.1356, -0.0133, 0.5767], ["H", "4c", 0.1515, 0.2281, 0.2593], ["H", "4c", 0.1474, 0.5388, 0.0211], ["H", "4c", 0.1569, 0.3338, 0.6812]], "relaxed_in": "r²SCAN+rVV10", "starting_structure": "a calculated one from the Materials Project"}, "ground_state": {"method": "r²SCAN+rVV10", "program": "dft", "energy_above_hull_meV_per_atom": 37, "magnetic_order": "none"}, "notes_on_the_results": {"notes": ["Without the coupling, neither edge is a threefold level that lies clear of the other bands, so no split-off energy is given.", "Spins at the valence edge: the band's two branches lie within 1 meV of each other. Near the zone-boundary point k = (1, 0, 0) they have no splitting that is linear in k, or one with a coefficient under 0.05 eV Å.", "Spins at the conduction edge: the band's two branches lie within 1 meV of each other. Near Γ they have no splitting that is linear in k, or one with a coefficient under 0.05 eV Å."]}, "run_times": {"this_property": ["r²SCAN single point, 2 runs (15 atoms): 7 s (72 k-points) and 16 s (320 k-points) on 4 vCPUs (AMD EPYC).", "r²SCAN single point with band energies (15 atoms, 72 k-points, bands at 154 k-points): 8 s on 16 vCPUs (AMD EPYC).", "r²SCAN single point with band energies (15 atoms, 72 k-points, bands at 10 k-points): 8 s on 4 vCPUs (AMD EPYC).", "r²SCAN+SOC single point with band energies (15 atoms, 72 k-points, with a search for the band edges over many further k-points): 15 s on 16 vCPUs (AMD EPYC).", "Together these used 8.2 vCPU-minutes."]}}